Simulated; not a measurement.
{"formula": "LiBiMgF6", "space_group": "P-31c", "property": "refractive index and optical absorption", "method": {"name": "r²SCAN by independent particles, moved to HSE06's gap, without excitons, local fields, phonons or spin–orbit coupling", "program": "dft", "known_error": "In our tests on 54 crystals with direct gaps over 1.2 eV, it missed the refractive index measured below the gap by 3% on average, while Abbe numbers were about a quarter too high, and absorption near the edge was often only half the measured."}, "notes": ["If p, d or f levels of Bi form a band edge, spin–orbit coupling mixes them, which can shrink the spread between polarisations.", "The onsets share the error of HSE06's gap. In our tests on 56 compounds of Tl, Pb or Bi, HSE06 without spin–orbit coupling missed the measured gap by 0.5 eV on average, and was usually too wide.", "The remaining notes are on the crystal's structure and ground state.", "Without spin–orbit coupling, the gap in r²SCAN of a compound of Pb, Bi or Po can be far wider than the real one, as it is in PbTe and Bi₂Te₃.", "With spin–orbit coupling a gap in r²SCAN is usually too narrow, so it needn't be nearer the real one than the gap without."], "caution": "Some of these results are doubtful; see the notes after them.", "values": {"refractive_index_at_long_wavelengths": 1.59, "electronic_permittivity": 2.52, "refractive_index_at_589_nm": 1.61, "refractive_index_at_589_nm_by_polarisation": {"across c": 1.6, "along c": 1.61}, "birefringence_at_long_wavelengths": 0.008, "birefringence_at_589_nm": 0.008, "abbe_number": 47, "onset_of_direct_absorption_at_1_per_μm_eV": 6.75, "onset_above_band_gap_eV": 0.11, "onset_of_direct_absorption_at_10_per_μm_eV": 6.86, "direct_absorption_at_589_nm_per_μm": 0, "efficiency_of_an_ideal_solar_cell_0.5_μm_thick_by_direct_absorption_percent": 0.0}, "structure": {"cell": {"a": 5.147, "c": 9.881}, "sites": [["Li", "2c", "1/3", "2/3", 0.25], ["Bi", "2b", 0, 0, 0], ["Mg", "2d", "2/3", "1/3", 0.25], ["F", "12i", 0.0052, 0.3584, 0.6383]], "relaxed_in": "r²SCAN", "starting_structure": "a calculated one from the Alexandria database"}, "ground_state": {"method": "r²SCAN", "program": "dft", "energy_above_hull_meV_per_atom": 24, "magnetic_order": "none"}, "notes_on_the_results": {"notes": ["Every transition is moved up by 0.94 eV, which makes the least direct gap 6.73 eV, as in HSE06. The band gap in HSE06 is 6.65 eV, and without phonons nothing is absorbed between the two.", "The transition across r²SCAN's least direct gap, at Γ, is allowed: its Kane energy 2|p|²/m is 2.21 eV, as a mean over polarisations (0.00 across c and 6.6 along c).", "Some polarisation reaches 1 per μm at 6.73 eV, and at 6.82 eV all of them do, a spread of 0.09 eV. By axis, it is first reached at 6.82 eV across c and 6.73 eV along c.", "Up to 14 eV, the mean ε₂, smoothed by 0.1 eV, has peaks of 4.0 at 7.8 eV and 3.4 at 9.6 eV.", "Spin–orbit coupling, which is left out, narrows the least direct gap by 1.22 eV, and may move the onsets by as much."]}, "run_times": {"this_property": ["HSE06 single point with band energies (18 atoms, 32 k-points, bands at 2 k-points): 27 s on 16 vCPUs (Intel Xeon).", "r²SCAN single point with independent-particle optics (18 atoms, 75 k-points, 124 bands, k·p interpolation between the k-points): 51 s on 4 vCPUs (Intel Xeon).", "r²SCAN single point with independent-particle optics (18 atoms, 75 k-points, 1 k-point for the optics, 36 empty bands): 21 s on 4 vCPUs (Intel Xeon).", "Together these used 12 vCPU-minutes."]}}